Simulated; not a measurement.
{"formula": "RuGa", "space_group": "Pm-3m", "property": "plasma frequency and Fermi velocity", "method": {"name": "r²SCAN", "program": "The DFT code and BoltzTraP2 26.3.1", "known_error": "In our tests on 28 metals, its plasma frequencies missed the measured ones by 13% in the median and were mostly too high, most of all in the magnets Fe and FeSn, at 1.7 and 2.6 times the measured."}, "notes": ["BoltzTraP2 interpolated the bands from 280 irreducible k-points. The sums over the Fermi surface are at 300 K, without spin–orbit coupling. The plasma frequency is Drude's, unscreened. All electrons are taken to have one mean free path λ, which isn't calculated. Correlations that make electrons heavier are left out."], "caution": "The crystal's structure or ground state is in some doubt; see the notes after the results.", "structure": {"cell": {"a": 2.998}, "sites": [["Ru", "1a", 0, 0, 0], ["Ga", "1b", 0.5, 0.5, 0.5]], "relaxed_in": "r²SCAN", "starting_structure": "a measured one from the Crystallography Open Database"}, "values": {"plasma_frequency_eV": 7.65, "rms_fermi_velocity_1e5_m_per_s": 5.87, "resistivity_times_mean_free_path_1e-16_ohm_m2": 5.83}, "ground_state": {"method": "r²SCAN", "program": "dft", "energy_above_hull_meV_per_atom": 5, "magnetic_order": "none"}, "notes_on_the_results": {"notes": ["The remaining notes are on the crystal's structure and ground state.", "Learned potentials relaxed some other structures of this formula and put them higher, and DFT didn't calculate them, so one may still be lower."]}, "run_times": {"this_property": ["r²SCAN single point with band energies, 3 runs (2 atoms, 1,458 k-points): from 2 s (bands at 110 k-points) to 2 s (bands at 320 k-points) on 4 vCPUs (AMD EPYC), summing to 6 s.", "BoltzTraP2, band interpolation and Boltzmann transport, 2 runs (2 atoms, 3 bands): 8 s (110 irreducible k-points) and 10 s (280 irreducible k-points) on 4 vCPUs (Intel Xeon).", "Together these used 96 vCPU-seconds."]}}